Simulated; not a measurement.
{"series": "A molecule parts over two of the surface's atoms (the proton's relay: none; the surface: fluorinated monoclinic ZrO₂(-111), with 18.0 F per nm²; the site: 2; the cation's halogens: F₄; the atoms to which its halves are drawn: Zr and O)", "what_changes": "the etchant", "about": "These values are gathered from the members' own records, and the series may have further members that aren't given here. A pair of members is compared in the methods that have both. The methods disagree on it if two put it in opposite orders, each by more than any stated margin, and it's otherwise too close to tell if one is within that margin. Signs are counted likewise. A percentage is null where the mean size is within the margin. Agreement between methods doesn't show that they're right.", "quantities": [{"quantity": "the barrier from the lowest earlier minimum on the surface to the saddle, in eV", "methods_and_checks": ["Plane-wave PAW DFT on slabs in VASP 6.6.1, with no zero-point terms. A learned potential proposed the structures, r²SCAN+rVV10 converged them, and any other method is a single point on those. This sort of step hasn't been checked against measurements. Where 17 saddles from the same search were set against experiments, mostly for small molecules on silicon and metals, r²SCAN+rVV10's energy from the gas was off by 0.38 eV on average (70% of their mean size), and too low in 16. These checks, and any counts of repeated searches, are from calculations in our DFT code, another code. The quickest 26 of 28 steps that were searched afresh in both codes had the same sort of outcome, though in one a search found only a part of the path. Their r²SCAN+rVV10 barriers and other energies differed by a mean 0.018 eV (under 2%), and by at most 0.05 eV but for two reaction energies (0.13 and 0.28 eV), whose searches probably found different products. The other 2 weren't compared. RPBE has no dispersion term, so can put a state that dispersion binds, as it does a large adsorbed molecule, far too high. The methods' agreement is therefore also counted without it."], "members": [{"member": "HCl", "note": "Its own record lists a doubt. Its saddle is very loose, or another motion's. DFT also followed a path whose top lies 1.03 eV lower. It was passed over for a side reaction or for its product, so there may be an easier way. In its path's product the new halogen also bridges to a second cation, Zr97. Its path leads to *ZrF₄–Cl + H (on 1 O), in a form 0.61 eV above the lowest product found in r²SCAN+rVV10. The barrier to that one wasn't calculated.", "r²SCAN+rVV10": 1.43, "HSE06-D3(BJ)": 1.49, "rev-vdW-DF2": 1.55, "RPBE": 2.03}, {"member": "HF", "r²SCAN+rVV10": 1.16, "HSE06-D3(BJ)": 1.22, "rev-vdW-DF2": 1.17, "RPBE": 1.29}], "agreement": {"margin": 0.03, "all methods but RPBE": {"on_each_member's_sign": {"agree": 2, "disagree": 0}, "on_each_pair's_order": {"agree": 1, "disagree": 0}}, "all methods": {"on_each_member's_sign": {"agree": 2, "disagree": 0}, "on_each_pair's_order": {"agree": 1, "disagree": 0}}, "HSE06-D3(BJ) against r²SCAN+rVV10": {"on_each_member's_sign": {"agree": 2, "disagree": 0}, "on_each_pair's_order": {"agree": 1, "disagree": 0}, "mean_difference": 0.06, "mean_absolute_difference_as_percent_of_the_mean_size": 4.6, "mean_absolute_difference_in_changes_between_members_as_percent_of_their_mean_size": 0.0}, "rev-vdW-DF2 against r²SCAN+rVV10": {"on_each_member's_sign": {"agree": 2, "disagree": 0}, "on_each_pair's_order": {"agree": 1, "disagree": 0}, "mean_difference": 0.065, "mean_absolute_difference_as_percent_of_the_mean_size": 5.0, "mean_absolute_difference_in_changes_between_members_as_percent_of_their_mean_size": 40.7}, "RPBE against r²SCAN+rVV10": {"on_each_member's_sign": {"agree": 2, "disagree": 0}, "on_each_pair's_order": {"agree": 1, "disagree": 0}, "mean_difference": 0.365, "mean_absolute_difference_as_percent_of_the_mean_size": 28.2, "mean_absolute_difference_in_changes_between_members_as_percent_of_their_mean_size": 174.1}}}, {"quantity": "the largest rise on the whole way from the reactants to the products, any desorption included, in eV", "methods_and_checks": ["Plane-wave PAW DFT on slabs in VASP 6.6.1, with no zero-point terms. A learned potential proposed the structures, r²SCAN+rVV10 converged them, and any other method is a single point on those. This sort of step hasn't been checked against measurements. Where 17 saddles from the same search were set against experiments, mostly for small molecules on silicon and metals, r²SCAN+rVV10's energy from the gas was off by 0.38 eV on average (70% of their mean size), and too low in 16. These checks, and any counts of repeated searches, are from calculations in our DFT code, another code. The quickest 26 of 28 steps that were searched afresh in both codes had the same sort of outcome, though in one a search found only a part of the path. Their r²SCAN+rVV10 barriers and other energies differed by a mean 0.018 eV (under 2%), and by at most 0.05 eV but for two reaction energies (0.13 and 0.28 eV), whose searches probably found different products. The other 2 weren't compared. RPBE has no dispersion term, so can put a state that dispersion binds, as it does a large adsorbed molecule, far too high. The methods' agreement is therefore also counted without it."], "members": [{"member": "HCl", "note": "Its own record lists a doubt. Its saddle is very loose, or another motion's. In its path's product the new halogen also bridges to a second cation, Zr97. Its path leads to *ZrF₄–Cl + H (on 1 O), in a form 0.61 eV above the lowest product found in r²SCAN+rVV10. The barrier to that one wasn't calculated.", "r²SCAN+rVV10": 1.43, "HSE06-D3(BJ)": 1.5, "rev-vdW-DF2": 1.55, "RPBE": 2.26}, {"member": "HF", "r²SCAN+rVV10": 1.16, "HSE06-D3(BJ)": 1.22, "rev-vdW-DF2": 1.17, "RPBE": 1.29}], "agreement": {"margin": 0.03, "all methods but RPBE": {"on_each_member's_sign": {"agree": 2, "disagree": 0}, "on_each_pair's_order": {"agree": 1, "disagree": 0}}, "all methods": {"on_each_member's_sign": {"agree": 2, "disagree": 0}, "on_each_pair's_order": {"agree": 1, "disagree": 0}}, "HSE06-D3(BJ) against r²SCAN+rVV10": {"on_each_member's_sign": {"agree": 2, "disagree": 0}, "on_each_pair's_order": {"agree": 1, "disagree": 0}, "mean_difference": 0.065, "mean_absolute_difference_as_percent_of_the_mean_size": 5.0, "mean_absolute_difference_in_changes_between_members_as_percent_of_their_mean_size": 3.7}, "rev-vdW-DF2 against r²SCAN+rVV10": {"on_each_member's_sign": {"agree": 2, "disagree": 0}, "on_each_pair's_order": {"agree": 1, "disagree": 0}, "mean_difference": 0.065, "mean_absolute_difference_as_percent_of_the_mean_size": 5.0, "mean_absolute_difference_in_changes_between_members_as_percent_of_their_mean_size": 40.7}, "RPBE against r²SCAN+rVV10": {"on_each_member's_sign": {"agree": 2, "disagree": 0}, "on_each_pair's_order": {"agree": 1, "disagree": 0}, "mean_difference": 0.48, "mean_absolute_difference_as_percent_of_the_mean_size": 37.1, "mean_absolute_difference_in_changes_between_members_as_percent_of_their_mean_size": 259.3}}}, {"quantity": "the saddle's energy from the gas, in eV", "methods_and_checks": ["Plane-wave PAW DFT on slabs in VASP 6.6.1, with no zero-point terms. A learned potential proposed the structures, r²SCAN+rVV10 converged them, and any other method is a single point on those. This sort of step hasn't been checked against measurements. Where 17 saddles from the same search were set against experiments, mostly for small molecules on silicon and metals, r²SCAN+rVV10's energy from the gas was off by 0.38 eV on average (70% of their mean size), and too low in 16. These checks, and any counts of repeated searches, are from calculations in our DFT code, another code. The quickest 26 of 28 steps that were searched afresh in both codes had the same sort of outcome, though in one a search found only a part of the path. Their r²SCAN+rVV10 barriers and other energies differed by a mean 0.018 eV (under 2%), and by at most 0.05 eV but for two reaction energies (0.13 and 0.28 eV), whose searches probably found different products. The other 2 weren't compared. RPBE has no dispersion term, so can put a state that dispersion binds, as it does a large adsorbed molecule, far too high. The methods' agreement is therefore also counted without it."], "members": [{"member": "HCl", "note": "Its own record lists a doubt. Its saddle is very loose, or another motion's. In its path's product the new halogen also bridges to a second cation, Zr97. Its path leads to *ZrF₄–Cl + H (on 1 O), in a form 0.61 eV above the lowest product found in r²SCAN+rVV10. The barrier to that one wasn't calculated.", "r²SCAN+rVV10": 1.03, "HSE06-D3(BJ)": 1.04, "rev-vdW-DF2": 1.22, "RPBE": 2.25}, {"member": "HF", "r²SCAN+rVV10": 0.37, "HSE06-D3(BJ)": 0.55, "rev-vdW-DF2": 0.55, "RPBE": 1.28}], "agreement": {"margin": 0.03, "all methods but RPBE": {"on_each_member's_sign": {"agree": 2, "disagree": 0}, "on_each_pair's_order": {"agree": 1, "disagree": 0}}, "all methods": {"on_each_member's_sign": {"agree": 2, "disagree": 0}, "on_each_pair's_order": {"agree": 1, "disagree": 0}}, "HSE06-D3(BJ) against r²SCAN+rVV10": {"on_each_member's_sign": {"agree": 2, "disagree": 0}, "on_each_pair's_order": {"agree": 1, "disagree": 0}, "mean_difference": 0.095, "mean_absolute_difference_as_percent_of_the_mean_size": 13.6, "mean_absolute_difference_in_changes_between_members_as_percent_of_their_mean_size": 25.8}, "rev-vdW-DF2 against r²SCAN+rVV10": {"on_each_member's_sign": {"agree": 2, "disagree": 0}, "on_each_pair's_order": {"agree": 1, "disagree": 0}, "mean_difference": 0.185, "mean_absolute_difference_as_percent_of_the_mean_size": 26.4, "mean_absolute_difference_in_changes_between_members_as_percent_of_their_mean_size": 1.5}, "RPBE against r²SCAN+rVV10": {"on_each_member's_sign": {"agree": 2, "disagree": 0}, "on_each_pair's_order": {"agree": 1, "disagree": 0}, "mean_difference": 1.06, "mean_absolute_difference_as_percent_of_the_mean_size": 152.1, "mean_absolute_difference_in_changes_between_members_as_percent_of_their_mean_size": 47.0}}}, {"quantity": "the adsorption energy, in eV", "methods_and_checks": ["Plane-wave PAW DFT on slabs in VASP 6.6.1, with no zero-point terms. A learned potential proposed the structures, r²SCAN+rVV10 converged them, and any other method is a single point on those. This sort of step hasn't been checked against measurements. Where 17 saddles from the same search were set against experiments, mostly for small molecules on silicon and metals, r²SCAN+rVV10's energy from the gas was off by 0.38 eV on average (70% of their mean size), and too low in 16. These checks, and any counts of repeated searches, are from calculations in our DFT code, another code. The quickest 26 of 28 steps that were searched afresh in both codes had the same sort of outcome, though in one a search found only a part of the path. Their r²SCAN+rVV10 barriers and other energies differed by a mean 0.018 eV (under 2%), and by at most 0.05 eV but for two reaction energies (0.13 and 0.28 eV), whose searches probably found different products. The other 2 weren't compared. RPBE has no dispersion term, so can put a state that dispersion binds, as it does a large adsorbed molecule, far too high. The methods' agreement is therefore also counted without it."], "members": [{"member": "HCl", "note": "Its own record lists a doubt. In its path's product the new halogen also bridges to a second cation, Zr97.", "r²SCAN+rVV10": -0.39, "HSE06-D3(BJ)": -0.45, "rev-vdW-DF2": -0.33, "RPBE": 0.22}, {"member": "HF", "r²SCAN+rVV10": -0.79, "HSE06-D3(BJ)": -0.67, "rev-vdW-DF2": -0.62, "RPBE": -0.01}], "agreement": {"margin": 0.03, "all methods but RPBE": {"on_each_member's_sign": {"agree": 2, "disagree": 0}, "on_each_pair's_order": {"agree": 1, "disagree": 0}}, "all methods": {"on_each_member's_sign": {"agree": 0, "disagree": 1, "too_close_to_tell": 1}, "on_each_pair's_order": {"agree": 1, "disagree": 0}}, "HSE06-D3(BJ) against r²SCAN+rVV10": {"on_each_member's_sign": {"agree": 2, "disagree": 0}, "on_each_pair's_order": {"agree": 1, "disagree": 0}, "mean_difference": 0.03, "mean_absolute_difference_as_percent_of_the_mean_size": 15.3, "mean_absolute_difference_in_changes_between_members_as_percent_of_their_mean_size": 45.0}, "rev-vdW-DF2 against r²SCAN+rVV10": {"on_each_member's_sign": {"agree": 2, "disagree": 0}, "on_each_pair's_order": {"agree": 1, "disagree": 0}, "mean_difference": 0.115, "mean_absolute_difference_as_percent_of_the_mean_size": 19.5, "mean_absolute_difference_in_changes_between_members_as_percent_of_their_mean_size": 27.5}, "RPBE against r²SCAN+rVV10": {"on_each_member's_sign": {"agree": 0, "disagree": 1, "too_close_to_tell": 1}, "on_each_pair's_order": {"agree": 1, "disagree": 0}, "mean_difference": 0.695, "mean_absolute_difference_as_percent_of_the_mean_size": 117.8, "mean_absolute_difference_in_changes_between_members_as_percent_of_their_mean_size": 42.5}}}, {"quantity": "the reaction energy, in eV", "methods_and_checks": ["Plane-wave PAW DFT on slabs in VASP 6.6.1, with no zero-point terms. A learned potential proposed the structures, r²SCAN+rVV10 converged them, and any other method is a single point on those. This sort of step hasn't been checked against measurements. Where 17 saddles from the same search were set against experiments, mostly for small molecules on silicon and metals, r²SCAN+rVV10's energy from the gas was off by 0.38 eV on average (70% of their mean size), and too low in 16. These checks, and any counts of repeated searches, are from calculations in our DFT code, another code. The quickest 26 of 28 steps that were searched afresh in both codes had the same sort of outcome, though in one a search found only a part of the path. Their r²SCAN+rVV10 barriers and other energies differed by a mean 0.018 eV (under 2%), and by at most 0.05 eV but for two reaction energies (0.13 and 0.28 eV), whose searches probably found different products. The other 2 weren't compared. RPBE has no dispersion term, so can put a state that dispersion binds, as it does a large adsorbed molecule, far too high. The methods' agreement is therefore also counted without it."], "members": [{"member": "HCl", "note": "Its own record lists a doubt. Its path ends as *ZrF₄–Cl + H (on 1 O), where Cl133 is shared with Zr97. It's to the lowest product found, which is at another bond or site than the path. The path's own is +1.02 eV in r²SCAN+rVV10. The lowest product also has Zr66–F94 and Zr99–F124 formed, and F94–Zr106 and Zr107–F125 parted, which its energy includes. In the lowest product H134 lies 2.0 Å under Zr103, where it may not get directly from the gas. ", "r²SCAN+rVV10": 0.4, "HSE06-D3(BJ)": 0.44, "rev-vdW-DF2": 0.51, "RPBE": 1.3}, {"member": "HF", "note": "Its path ends as *ZrF₄–F + H (on 1 O). It's to the lowest product found, which is at another bond or site than the path. The path's own is +0.35 eV in r²SCAN+rVV10. The lowest product also has Zr66–F94 and Zr99–F124 formed, and F94–Zr106 and Zr107–F125 parted, which its energy includes. In the lowest product H134 lies 2.0 Å under Zr103, where it may not get directly from the gas.", "r²SCAN+rVV10": 0.02, "HSE06-D3(BJ)": 0.17, "rev-vdW-DF2": 0.15, "RPBE": 0.77}], "agreement": {"margin": 0.03, "all methods but RPBE": {"on_each_member's_sign": {"agree": 1, "disagree": 0, "too_close_to_tell": 1}, "on_each_pair's_order": {"agree": 1, "disagree": 0}}, "all methods": {"on_each_member's_sign": {"agree": 1, "disagree": 0, "too_close_to_tell": 1}, "on_each_pair's_order": {"agree": 1, "disagree": 0}}, "HSE06-D3(BJ) against r²SCAN+rVV10": {"on_each_member's_sign": {"agree": 1, "disagree": 0, "too_close_to_tell": 1}, "on_each_pair's_order": {"agree": 1, "disagree": 0}, "mean_difference": 0.095, "mean_absolute_difference_as_percent_of_the_mean_size": 45.2, "mean_absolute_difference_in_changes_between_members_as_percent_of_their_mean_size": 28.9}, "rev-vdW-DF2 against r²SCAN+rVV10": {"on_each_member's_sign": {"agree": 1, "disagree": 0, "too_close_to_tell": 1}, "on_each_pair's_order": {"agree": 1, "disagree": 0}, "mean_difference": 0.12, "mean_absolute_difference_as_percent_of_the_mean_size": 57.1, "mean_absolute_difference_in_changes_between_members_as_percent_of_their_mean_size": 5.3}, "RPBE against r²SCAN+rVV10": {"on_each_member's_sign": {"agree": 1, "disagree": 0, "too_close_to_tell": 1}, "on_each_pair's_order": {"agree": 1, "disagree": 0}, "mean_difference": 0.825, "mean_absolute_difference_as_percent_of_the_mean_size": 392.9, "mean_absolute_difference_in_changes_between_members_as_percent_of_their_mean_size": 39.5}}}]}